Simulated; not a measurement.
{"material": "Zr2Ni7", "space_group": "C2/m (12)", "method": "Plane-wave PAW DFT in our DFT code, on a perfect, fully ordered crystal, which may really be disordered, or stable only at another pressure or temperature. The main method, r²SCAN, relaxed it at 0 K within its space group, and searched its primitive cell for a lower electronic or magnetic state. Its Fermi surface is in r²SCAN, PBEsol, LAK (the meta-GGA of Lebeda, Aschebrock and Kümmel), HSE06 and r²SCAN with spin–orbit coupling, all from that structure and any moments, with no further search. Spin–orbit coupling is left out unless it's named. The interpolated bands were cut into sheets at a row of energies, for a thermal mean at 295 K, and Chambers's formula was summed over the electrons' semiclassical orbits on them, without magnetic breakdown. Except in any section on phonons, the scattering isn't calculated. Every state is assumed to have either the same mean free path λ or the same relaxation time, whose size then cancels from the weak-field Hall coefficient. In r²SCAN, PBEsol, LAK, HSE06 and r²SCAN with spin–orbit coupling the sheets are the program's coarser ones, since the run with the usual ones failed. The Hall tensors for assumed scattering in r²SCAN, PBEsol, LAK, HSE06 and r²SCAN with spin–orbit coupling, at 295 K, and any bands' parts of them, come instead from further runs, in which our own code summed the weak-field limit of Chambers's formula over the sheets' triangles, with no orbits. Those sheets were cut at the usual accuracy, though in PBEsol, LAK, HSE06 and r²SCAN with spin–orbit coupling without the program's optional refinement.", "definitions": "The Hall tensor R is that of E = (R B) × J, and is negative for electrons. Its mean is a third of its trace. The Hall density is 1/|eR|, from that mean, and counts the carriers only for a single round pocket. ρλ is the resistivity times an equal path, and its mean is that of the mean conductivity. The Hall mobility is the size of the mean R over the mean resistivity, so in an anisotropic metal it mixes directions. It's left out where the anisotropy is extreme, or puts it above the mobility for every choice of axes. The ballistic conductance is per area of the named plane. x lies along a, y in the plane of a and b, and z at right angles to both.", "tests": "Our tests, as shares of a Hall tensor's largest component (or of 0.5e-10 m³/C, if that is more), for assumed scattering: in the main method, finer meshes and sheets moved about 4,000 metals' tensors at 0 K by a median 0.3%, about one in 100 by over 10%, and the worst by 56%. Our own sum over the triangles stands in for the orbits where the usual sheets failed, where ρλ differs over tenfold between directions, or where the tensors at 0 and 295 K lie very far apart. In PBEsol, VASP with BoltzTraP2 repeated 131 cells of up to 8 atoms within a median 2.5% for equal paths and 5% for equal times, though a tenth were over about 20% off, and the worst 73%. The finer settings moved the mean transverse magnetoresistance at 100 T nm by a median 0.3% of itself and up to 20%, where it's over 0.001%. HSE06's k-mesh is twice as coarse as the others', and neither it nor the phonons' meshes were tested.", "lab_check": "Our Hall coefficients missed their lab check, which was fixed beforehand for equal paths. In 15 nonmagnetic compounds at room temperature, two of them silicides and none an aluminide, the main method's differed from the measured ones by a median 59%, with one sign wrong, and 5 of 14 elements' signs were wrong too. For equal times the compounds' differed by 57%, with no sign wrong. With the phonons' own scattering they differed by 39%, with no sign wrong, in the 14 that gave a value. Most of the measurements are of films or were read off figures, and three doubtful ones were left out. Other studies of three of our worst misses, which we looked for only afterwards, differ from those used by up to tenfold and lie nearer to ours, so these figures may overstate our errors up to twofold.", "series": ["The Ni–Zr system: Hall coefficients"], "doubts": ["Some of these results are doubtful; see the notes after them."], "with_the_phonons'_scattering": "Its phonons weren't calculated, so its stability is unchecked too.", "Hall_coefficient_at_295_K_for_assumed_scattering_1e-10_m3_C": {"r²SCAN": {"equal_mean_free_paths": {"xx": 0.159, "xz": 0.025, "yy": 2.25, "zx": 0.084, "zz": 1.08, "mean": 1.16}, "equal_relaxation_times": {"xx": 1.73, "xz": -0.093, "yy": 2.73, "zx": -0.075, "zz": 2.51, "mean": 2.32}}, "PBEsol": {"equal_mean_free_paths": {"xx": 0.109, "xz": 0.025, "yy": 2.65, "zx": 0.058, "zz": 0.555, "mean": 1.1}, "equal_relaxation_times": {"xx": 1.67, "xz": -0.083, "yy": 3.04, "zx": -0.066, "zz": 2.4, "mean": 2.37}}, "LAK": {"equal_mean_free_paths": {"xx": 0.275, "xz": -0.09, "yy": 2.03, "zx": -0.015, "zz": 1.18, "mean": 1.16}, "equal_relaxation_times": {"xx": 1.84, "xz": -0.198, "yy": 2.4, "zx": -0.202, "zz": 2.36, "mean": 2.2}}, "HSE06": {"equal_mean_free_paths": {"xx": -1.28, "xz": 0.262, "yy": 0.918, "zx": 0.218, "zz": 0.675, "mean": 0.103}, "equal_relaxation_times": {"xx": 0.483, "xz": 0.278, "yy": 2.09, "zx": 0.221, "zz": 2.23, "mean": 1.6}}, "r²SCAN with spin–orbit coupling": {"equal_mean_free_paths": {"xx": 0.123, "xz": 0.022, "yy": 2.29, "zx": 0.083, "zz": 1.05, "mean": 1.16}, "equal_relaxation_times": {"xx": 1.75, "xz": -0.063, "yy": 2.79, "zx": -0.039, "zz": 2.58, "mean": 2.38}}}, "its_mean_for_equal_paths": {"sign": "All 5 methods with a value have it positive, though they share that assumption.", "range_across_methods_1e-10_m3_C": 1.06, "as_percent_of_their_mean_size": 110.0}, "from_that_mean": {"r²SCAN": {"sign": "as of holes", "Hall_density_1e22_per_cm3": 5.37, "Hall_density_per_atom": 0.679, "Hall_mobility_for_each_nm_of_path_cm2_V_s": 0.888}, "PBEsol": {"sign": "as of holes", "Hall_density_1e22_per_cm3": 5.65, "Hall_density_per_atom": 0.714, "Hall_mobility_for_each_nm_of_path_cm2_V_s": 0.841}, "LAK": {"sign": "as of holes", "Hall_density_1e22_per_cm3": 5.38, "Hall_density_per_atom": 0.679, "Hall_mobility_for_each_nm_of_path_cm2_V_s": 0.9}, "r²SCAN with spin–orbit coupling": {"sign": "as of holes", "Hall_density_1e22_per_cm3": 5.4, "Hall_density_per_atom": 0.682, "Hall_mobility_for_each_nm_of_path_cm2_V_s": 0.873}}, "by_band_in_r²SCAN_for_equal_paths": {"about": "The bands near the Fermi level, upwards in energy, but for those with next to no part. Two that a screw axis sticks together on a face of the zone count as one.", "bands": [{"percent_of_the_conductivity": 0.1, "part_of_the_mean_Hall_coefficient_1e-10_m3_C": 0.042}, {"percent_of_the_conductivity": 6.5, "part_of_the_mean_Hall_coefficient_1e-10_m3_C": 1.05}, {"percent_of_the_conductivity": 43.9, "part_of_the_mean_Hall_coefficient_1e-10_m3_C": 3.19}, {"percent_of_the_conductivity": 48.8, "part_of_the_mean_Hall_coefficient_1e-10_m3_C": -2.92}, {"percent_of_the_conductivity": 0.7, "part_of_the_mean_Hall_coefficient_1e-10_m3_C": -0.195}]}, "magnetoresistance": {"about": "The rise of the resistivity in a field, in % and to no finer than 0.001, for equal paths. It depends only on the field times the path. A mean is over fields and currents along x, y and z. These values have no lab check.", "transverse_mean": {"r²SCAN": {"100 T nm": 2.6, "1000 T nm": 61.0}, "PBEsol": {"100 T nm": 2.6, "1000 T nm": 62.0}, "LAK": {"100 T nm": 2.7, "1000 T nm": 61.0}, "HSE06": {"100 T nm": 2.4, "1000 T nm": 60.0}, "r²SCAN with spin–orbit coupling": {"100 T nm": 2.5, "1000 T nm": 61.0}}, "longitudinal_mean": {"r²SCAN": {"100 T nm": 1.2, "1000 T nm": 22.0}, "PBEsol": {"100 T nm": 1.2, "1000 T nm": 22.0}, "LAK": {"100 T nm": 1.2, "1000 T nm": 23.0}, "HSE06": {"100 T nm": 1.2, "1000 T nm": 21.0}, "r²SCAN with spin–orbit coupling": {"100 T nm": 1.1, "1000 T nm": 22.0}}, "in_r²SCAN_at_100_T_nm": {"field along x": {"current along x": 1.5, "current along y": 1.9, "current along z": 3.1}, "field along y": {"current along x": 2.9, "current along y": 1.1, "current along z": 2.9}, "field along z": {"current along x": 2.8, "current along y": 2.0, "current along z": 1.1}}}, "Fermi_surface": {"r²SCAN": {"rho_lambda_1e-16_ohm_m2": {"xx": 13.0, "xz": 0.727, "yy": 14.6, "zx": 0.727, "zz": 12.0, "mean": 13.1}, "mean_speed_1e5_m_s": 2.86, "ballistic_conductance_1e15_S_m2": {"(001)": 0.586, "(100)": 0.561, "(010)": 0.514, "(110)": 0.558, "(101)": 0.568, "(011)": 0.598, "(111)": 0.569}}, "PBEsol": {"rho_lambda_1e-16_ohm_m2": {"xx": 13.2, "xz": 0.667, "yy": 14.6, "zx": 0.667, "zz": 11.9, "mean": 13.1}, "mean_speed_1e5_m_s": 2.7, "ballistic_conductance_1e15_S_m2": {"(001)": 0.587, "(100)": 0.559, "(010)": 0.514, "(110)": 0.555, "(101)": 0.57, "(011)": 0.598, "(111)": 0.569}}, "LAK": {"rho_lambda_1e-16_ohm_m2": {"xx": 12.8, "xz": 0.976, "yy": 14.6, "zx": 0.976, "zz": 11.8, "mean": 12.9}, "mean_speed_1e5_m_s": 2.85, "ballistic_conductance_1e15_S_m2": {"(001)": 0.595, "(100)": 0.566, "(010)": 0.514, "(110)": 0.561, "(101)": 0.569, "(011)": 0.608, "(111)": 0.572}}, "HSE06": {"rho_lambda_1e-16_ohm_m2": {"xx": 13.1, "xz": -0.199, "yy": 14.8, "zx": -0.199, "zz": 14.0, "mean": 14.0}, "mean_speed_1e5_m_s": 4.22, "ballistic_conductance_1e15_S_m2": {"(001)": 0.516, "(100)": 0.555, "(010)": 0.5, "(110)": 0.556, "(101)": 0.546, "(011)": 0.539, "(111)": 0.549}}, "r²SCAN with spin–orbit coupling": {"rho_lambda_1e-16_ohm_m2": {"xx": 13.2, "xz": 0.697, "yy": 14.7, "zx": 0.697, "zz": 12.1, "mean": 13.2}, "mean_speed_1e5_m_s": 2.81, "ballistic_conductance_1e15_S_m2": {"(001)": 0.58, "(100)": 0.555, "(010)": 0.51, "(110)": 0.551, "(101)": 0.563, "(011)": 0.592, "(111)": 0.564}}}, "at_0_K": {"Hall_coefficient_1e-10_m3_C": {"r²SCAN": {"equal_mean_free_paths": {"xx": -0.377, "xz": 0.015, "yy": 2.05, "zx": 0.123, "zz": 1.69, "mean": 1.12}, "equal_relaxation_times": {"xx": 1.64, "xz": -0.112, "yy": 2.88, "zx": -0.084, "zz": 2.78, "mean": 2.43}}}, "largest_change_of_a_component_with_finer_meshes_and_sheets_in_r²SCAN": {"equal_mean_free_paths": {"1e-10_m3_C": 0.002, "percent_of_the_largest_component": 0.1}, "equal_relaxation_times": {"1e-10_m3_C": 0.003, "percent_of_the_largest_component": 0.1}}}, "copper_calculated_likewise": {"Hall_coefficient_at_295_K_1e-10_m3_C": {"with_the_phonons'_scattering": {"r²SCAN": -0.399, "PBEsol": -0.389, "RPBE": -0.477}, "equal_mean_free_paths": {"r²SCAN": -0.357, "PBEsol": -0.358, "LAK": -0.35, "HSE06": -0.375}, "equal_relaxation_times": {"r²SCAN": -0.452, "PBEsol": -0.453, "LAK": -0.444, "HSE06": -0.472}}, "transverse_magnetoresistance_at_100_T_nm_percent": {"r²SCAN": 0.027, "PBEsol": 0.027, "LAK": 0.027, "HSE06": 0.028}}, "structure_in_r²SCAN": {"conventional_cell": {"lengths_A": [4.6503, 8.1537, 6.2384], "angles_deg": [90.0, 106.01, 90.0]}, "primitive_vectors_A": [[2.3252, -4.0768, 0.0], [2.3252, 4.0768, 0.0], [-1.7205, 0.0, 5.9964]], "fractional_sites": [["Zr", 0.1084, 0.1084, 0.2725], ["Zr", 0.8916, 0.8916, 0.7275], ["Ni", 0.5, 0.5, 0.0], ["Ni", 0.0, 0.5, 0.0], ["Ni", 0.5, 0.0, 0.0], ["Ni", 0.7929, 0.4602, 0.3433], ["Ni", 0.5398, 0.2071, 0.6567], ["Ni", 0.2071, 0.5398, 0.6567], ["Ni", 0.4602, 0.7929, 0.3433]]}, "notes_on_the_results": {"doubts": ["In HSE06 the program warned of a possible lower state, with a gap or unpaired spins, though true metals can get that warning too. None was searched for.", "In r²SCAN its bands' parts of the mean Hall coefficient for equal paths nearly cancel, so unequal scattering could change even its sign."]}, "run_times": ["r²SCAN relaxation of the crystal, with a search for lower electronic states, in our DFT code (9 atoms): 341 s on 32 vCPUs (AMD EPYC).", "r²SCAN Fermi sheets at 295 K, with their orbits in a magnetic field, in our DFT code, in which at least one calculation stopped for want of memory: 120 s on 16 vCPUs (AMD EPYC).", "r²SCAN Fermi sheets at 295 K, with their orbits in a magnetic field, in our DFT code (9 atoms): 208 s on 16 vCPUs (AMD EPYC 9755).", "r²SCAN Fermi sheets at 0 K, with their orbits in a magnetic field, in our DFT code, 2 runs (9 atoms): 54 to 109 s each on 16 vCPUs (AMD EPYC).", "PBEsol Fermi sheets at 295 K, with their orbits in a magnetic field, in our DFT code, in which at least one calculation stopped for want of memory: 465 s on 16 vCPUs (Intel Xeon).", "PBEsol Fermi sheets at 295 K, with their orbits in a magnetic field, in our DFT code (9 atoms): 147 s on 16 vCPUs (AMD EPYC 9755).", "LAK Fermi sheets at 295 K, with their orbits in a magnetic field, in our DFT code, in which at least one calculation stopped for want of memory: 217 s on 16 vCPUs (AMD EPYC 9755).", "LAK Fermi sheets at 295 K, with their orbits in a magnetic field, in our DFT code (9 atoms): 80 s on 16 vCPUs (AMD EPYC).", "HSE06 Fermi sheets at 295 K, with their orbits in a magnetic field, in our DFT code, in which at least one calculation stopped for want of memory: 380 s on 16 vCPUs (AMD EPYC 9755).", "HSE06 Fermi sheets at 295 K, with their orbits in a magnetic field, in our DFT code (9 atoms): 87 s on 16 vCPUs (Intel Xeon).", "r²SCAN with spin–orbit coupling Fermi sheets at 295 K, with their orbits in a magnetic field, in our DFT code, in which at least one calculation stopped for want of memory: 729 s on 16 vCPUs (Intel Xeon).", "r²SCAN with spin–orbit coupling Fermi sheets at 295 K, with their orbits in a magnetic field, in our DFT code (9 atoms): 142 s on 16 vCPUs (AMD EPYC 9R45).", "r²SCAN Fermi sheets at 295 K, for the sum over their triangles, in our DFT code (9 atoms): 514 s on 16 vCPUs (AMD EPYC).", "PBEsol Fermi sheets at 295 K, for the sum over their triangles, in our DFT code (9 atoms): 100 s on 16 vCPUs (AMD EPYC).", "LAK Fermi sheets at 295 K, for the sum over their triangles, in our DFT code (9 atoms): 221 s on 16 vCPUs (AMD EPYC).", "HSE06 Fermi sheets at 295 K, for the sum over their triangles, in our DFT code (9 atoms): 514 s on 16 vCPUs (Intel Xeon).", "r²SCAN with spin–orbit coupling Fermi sheets at 295 K, for the sum over their triangles, in our DFT code, in which at least one calculation stopped for want of memory: 291 s on 16 vCPUs (Intel Xeon).", "r²SCAN with spin–orbit coupling Fermi sheets at 295 K, for the sum over their triangles, in our DFT code (9 atoms): 240 s on 32 vCPUs (AMD EPYC)."]}